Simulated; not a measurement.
{"formula": "Fe2Co", "space_group": "P4/mmm", "property": "magnetic ground state among collinear orders", "method": {"name": "r²SCAN", "program": "dft", "known_error": "On metals of V to Ni other than oxides and halides in our tests, it told rightly whether a magnet has a net moment or is an antiferromagnet in 82 of 96, made strong magnets' net moments 14% too large on average, and gave moments to 13 of 22 that have no magnetic order. Its competing phases and elements may have used any of our builds. Put on one zero, their energies agreed within 0.13 meV per atom in nine of ten, but about one magnetic run in fifty ended in another state."}, "notes": ["The moments are spins alone, and a site's is that within a sphere whose radius is about 0.4 of its atom's shortest bond.", "A label such as Fe1 counts that element's sites, in the structure's order.", "Moments that are too large can reverse the polarisation's sign, as they do in iron.", "r²SCAN puts the magnetic metals Cr, Fe and Co too low in energy beside many of their compounds, so one that has been made can seem unstable, most of all where that element is among its competing phases.", "In our tests r²SCAN made most magnetic metals' net moments too large, a few by over half. A weak moment can be several times too large, and even a large one may not be real."], "caution": "Some of these results are doubtful; see the notes after them.", "values": {"magnetic_order": "ferromagnetic", "kind_of_order_is_decided_in_this_method": true, "net_moment_μB_per_formula_unit": 7.36, "magnetisation_T": 2.49, "site_moments_μB": {"Fe1": 3.04, "Fe2": 2.78, "Fe3": 2.93, "Co": 1.92}, "spin_polarisation_at_fermi_level_percent": -29, "list_of_orders": [{"order": "parallel spins", "energy_meV_per_magnetic_atom": 0}, {"order": "spins opposed in none of the Co–Fe1 pairs at 2.45 Å, none of the Co–Fe3 pairs at 2.45 Å, all of the Fe2–Fe3 pairs at 2.48 Å and all of the Co–Fe2 pairs at 2.88 Å", "energy_meV_per_magnetic_atom": 269}, {"order": "spins opposed in all of the Co–Fe1 pairs at 2.45 Å, none of the Co–Fe3 pairs at 2.45 Å, none of the Fe2–Fe3 pairs at 2.48 Å and none of the Co–Fe2 pairs at 2.88 Å (1.3 μB on Co)", "energy_meV_per_magnetic_atom": 290}]}, "measured": ["Measured on Fe2Co (phase not stated): saturation magnetisation 2.43 T (298 K, saturation induction, approximate composition)."], "structure": {"cell": {"a": 2.834, "c": 8.585}, "sites": [["Fe", "1a", 0, 0, 0], ["Fe", "1d", 0.5, 0.5, 0.5], ["Fe", "2g", 0, 0, 0.3295], ["Co", "2h", 0.5, 0.5, 0.1644]], "relaxed_in": "r²SCAN", "starting_structure": "a calculated one from the Alexandria database"}, "ground_state": {"method": "r²SCAN", "program": "dft", "energy_above_hull_meV_per_atom": 1}, "notes_on_the_results": {"notes": ["By their coarse meshes of k-points, the list's energies can be several meV off.", "The polarisation is averaged over about 0.1 eV, and is negative since it favours the minority spin.", "This is the lowest state found from 25 collinear starts. The list's distances and energies, per Fe or Co atom, are from rougher runs with fewer k-points, on the structure relaxed from parallel spins. With the two compared states relaxed and with the full k-points, the best other state lies 253 meV per Fe or Co atom higher. The list leaves out further states, from +298 up."]}}